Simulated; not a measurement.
{"formula": "SrTm2O4", "space_group": "Pnma", "property": "orbital make-up of the electronic states", "method": {"name": "r²SCAN, with Löwdin's projections of the states", "program": "our DFT code", "known_error": "In our tests on 61 crystals, our DFT code and VASP agreed within 0.05 eV on a centre and 1 point on a share nine times in ten, but another choice of orbitals often changes a share by 10 to 60% of itself, and typically moves a centre by 0.1 eV, or by 0.3 for an early metal's d and 0.7 for a metal's p."}, "notes": ["Our DFT code projects the states on free atoms' orbitals, made orthogonal by Löwdin's method, and our own script averages over energy, so counts and shares are approximate.", "A shell's centre is the mean energy of the middle 80% of its filled states, over all its element's atoms, and its marks are the means around their 10% and 90% points. Its count includes its share of the bonds, so a formally empty shell has one too.", "What a shell has below the lowest energy that is counted, as in the 2s bands of N, O and F, is left out, so its count can be short.", "Energies are from the valence-band top, and states are counted down to −12 eV. A shell may have gaps between its marks, so its centre is a mean and needn't be a level. Weight in a distant band can pull a mark far out, and the centre too.", "The shares of the highest filled and the lowest empty state are means over any states that are degenerate with them. Those within 0.3 eV can differ, since a flatter band nearby can outweigh that state.", "The rest of the states lies in shells that aren't named, such as most elements' outer s, or in no orbital, as between the atoms. Most metals' empty p shells aren't projected on, so their neighbours' counts and shares take in part of that weight.", "The empty d shell of Sr is projected on for the shares, and not for the counts.", "The d shells of Sr and Tm are wide enough to take in part of the neighbours' states, so their weight in the filled states can be too high.", "The remaining notes are on the crystal's structure and ground state.", "Tm is calculated as trivalent, with its 4f electrons held in the core, so their moment and levels are left out. Its PAW file is pslibrary's, regenerated with an added f projector that was set by agreement with VASP.", "Tm's empty 4f level may really lie below the conduction band, and narrow the gap.", "The gap in r²SCAN is usually too narrow, unless a real 4f level lies inside it."], "structure": {"cell": {"a": 9.966, "b": 3.344, "c": 11.744}, "sites": [["Sr", "4c", 0.2467, 0.25, 0.1504], ["Tm", "4c", 0.0745, 0.25, 0.388], ["Tm", "4c", 0.0781, 0.25, 0.8907], ["O", "4c", 0.0747, 0.25, 0.5764], ["O", "4c", 0.2898, 0.25, 0.8296], ["O", "4c", 0.3773, 0.25, 0.5201], ["O", "4c", 0.4827, 0.25, 0.2834]], "relaxed_in": "r²SCAN", "starting_structure": "a measured one from the Crystallography Open Database"}, "values": {"filled_shells": {"Tm 5d": {"electrons_per_atom": 1.2, "centre_eV": -2.11, "lower_mark_eV": -3.0, "upper_mark_eV": -1.0}, "O 2p": {"electrons_per_atom": 5.0, "centre_eV": -1.48, "lower_mark_eV": -2.7, "upper_mark_eV": -0.4}}, "shares_within_0.3_eV_of_the_valence_band_top_percent": {"O 2p": 95, "Tm 5d": 2, "Sr 4d": 1, "the rest": 2}, "shares_within_0.3_eV_of_the_conduction_band_bottom_percent": {"Sr 4d": 44, "Tm 5d": 44, "O 2p": 8, "the rest": 4}, "shares_of_the_highest_filled_state_percent": {"O 2p": 97, "Tm 5d": 1, "the rest": 2}, "shares_of_the_lowest_empty_state_percent": {"Sr 4d": 45, "Tm 5d": 43, "O 2p": 7, "the rest": 5}}, "ground_state": {"method": "r²SCAN", "program": "our DFT code", "energy_above_hull_meV_per_atom": 0, "magnetic_order_without_4f_moments": "none"}, "run_times": {"this_property": ["Our DFT code, r²SCAN single point with density of states, 2 runs (28 atoms, 72 k-points, 510-point k-mesh for the density of states): 66 to 69 s each on 16 vCPUs (AMD EPYC).", "Of these, the runs added for the analysis of the shells (methods run: r²SCAN) used 18 vCPU-minutes.", "Of these, the runs added for the analysis of the band edges (methods run: r²SCAN) used 18 vCPU-minutes.", "A calculation may also rest on runs that weren't added for it."]}}